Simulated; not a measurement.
{"formula": "Pd8CuAs2", "space_group": "Cm", "property": "electric field gradients and quadrupole couplings", "method": {"name": "r²SCAN", "program": "dft", "known_error": "In our tests on 74 crystals, 83 quadrupole couplings of various elements lay typically 10% from the measured ones, and within 25% four times in five, though small ones can be far off."}, "notes": ["The gradients are for atoms at rest. Vzz is the tensor's principal value of largest size. A coupling is the size of eQVzz/h, for the isotope's tabulated quadrupole moment Q (Stone, IAEA, INDC(NDS)-0833, 2021). A site's number counts its element's sites in the structure's order."], "caution": "Some of these results are doubtful; see the notes after them.", "structure": {"cell": {"a": 6.95, "b": 12.671, "c": 4.688, "beta": 126.19}, "sites": [["Pd", "2a", 0, 0, 0], ["Pd", "2a", 0.2319, 0, 0.7151], ["Pd", "4b", 0.1075, 0.3854, 0.7724], ["Pd", "4b", 0.39, 0.1936, 0.0719], ["Pd", "4b", 0.4004, 0.3306, 0.5483], ["Cu", "2a", 0.6422, 0, 0.3066], ["As", "4b", 0.1783, 0.16, 0.359]], "relaxed_in": "r²SCAN", "starting_structure": "a calculated one from the Alexandria database"}, "values": {"sites": {"Pd1": {"Vzz_1e21_V_per_m2": null}, "Pd2": {"Vzz_1e21_V_per_m2": null}, "Pd3": {"Vzz_1e21_V_per_m2": null}, "Pd4": {"Vzz_1e21_V_per_m2": null}, "Pd5": {"Vzz_1e21_V_per_m2": null}, "Cu": {"Vzz_1e21_V_per_m2": 1.41, "asymmetry": 0.25, "Vzz_axis": "at 80° to its shortest bond (to Pd)", "isotope": "63Cu", "quadrupole_coupling_size_MHz": 7.48, "highest_NQR_line_MHz": 3.78}, "As": {"Vzz_1e21_V_per_m2": -4.03, "asymmetry": 0.9, "isotope": "75As", "quadrupole_coupling_size_MHz": 30.3, "highest_NQR_line_MHz": 17.1}}}, "ground_state": {"method": "r²SCAN", "program": "dft", "energy_above_hull_meV_per_atom": 48, "magnetic_order": "none"}, "notes_on_the_results": {"notes": ["In 10²¹ V/m², Vzz comes out as −3.93 (asymmetry 0.73) at Pd1, −2.83 (asymmetry 0.22) at Pd2, +6.28 (asymmetry 0.39) at Pd3, +5.05 (asymmetry 0.81) at Pd4 and +4.38 (asymmetry 0.10) at Pd5. That isn't given as a value, since it's what is left of large parts that cancel, on which our codes have disagreed.", "By Löwdin's projections, Cu's d orbitals hold 9.78 electrons, and dxy + dx²−y² − (dxz + dyz)/2 − dz² is −0.04, with z along the axis of Vzz. These counts move charge from anions to cations, so they compare only between sites with like neighbours, and to about 0.03 electron. A positive imbalance makes Vzz more positive, but uneven p orbitals, which aren't counted, often outweigh it.", "At As, a coarser mesh of k-points may change the gradient by up to a quarter, or by 0.04 × 10²¹ V/m² where it is small.", "Where the asymmetry is near 1, Vzz's sign and axis say little."]}, "run_times": {"this_property": ["r²SCAN single point with electric field gradients, 2 runs (11 atoms): 40 s (528 k-points) and 2.0 min (1,188 k-points) on 16 vCPUs (Intel Xeon).", "r²SCAN single point (11 atoms, 528 k-points): 29 s on 16 vCPUs (AMD EPYC).", "Together these used 50 vCPU-minutes."]}}